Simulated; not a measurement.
{"formula": "IrZn8Ga2", "space_group": "C2/m", "property": "Mössbauer parameters", "of": {"nucleus": "193Ir"}, "method": {"name": "r²SCAN", "program": "dft", "known_error": "These runs use's own PAW data, which differ from the ground state's."}, "notes": ["Spin–orbit coupling is left out, which can move the gradients at and beside Ir. In our tests it moved some heavy elements' by next to nothing, and Bi's in Bi₂Se₃ by over half."], "values": {"sites": {"Ir": {"isomer_shift_mm_per_s": -0.69, "quadrupole_splitting_mm_per_s": 1.82, "Vzz_1e21_V_per_m2": 11.5, "asymmetry": 0.39, "Vzz_axis": "along b"}}}, "structure": {"cell": {"a": 11.787, "b": 5.028, "c": 6.495, "beta": 119.28}, "sites": [["Ir", "2a", 0, 0, 0], ["Zn", "4i", 0.2591, 0, 0.2301], ["Zn", "4i", 0.3939, 0, 0.006], ["Zn", "8j", 0.109, 0.2503, 0.395], ["Ga", "4i", 0.1349, 0, 0.7804]], "relaxed_in": "r²SCAN", "starting_structure": "a calculated one from the Alexandria database"}, "ground_state": {"method": "r²SCAN", "program": "dft", "energy_above_hull_meV_per_atom": 69, "magnetic_order": "none"}, "notes_on_the_results": {"notes": ["The parameters are for atoms at rest. Velocities are for the γ ray of 73 keV. The splitting has the sign of eQVzz, for the ground level's tabulated quadrupole moment Q of +751 mb (Stone, IAEA, INDC(NDS)-0833, 2021).", "By Löwdin's projections in the DFT code, Ir's d orbitals hold 8.52 electrons, and dxy + dx²−y² − (dxz + dyz)/2 − dz² is −0.06, with z along the axis of Vzz. These counts move charge from anions to cations, so they compare only between sites with like neighbours, and to about 0.03 electron. A positive imbalance makes Vzz more positive, but uneven p orbitals, which aren't counted, often outweigh it.", "The isomer shift is against Ir metal, from the density at the nucleus by a straight line that is fitted to the measured shifts of 7 sites. So few sites make the known error itself unsure, and five of them are complex ions, which we calculated in salts of our own choice."]}, "run_times": {"this_property": ["r²SCAN single point with electric field gradients (11 atoms, 1,280 k-points): 81 s on 4 vCPUs (Intel Xeon).", "r²SCAN single point with electric field gradients on a coarser k-mesh as a check (11 atoms, 576 k-points): 71 s on 4 vCPUs (Intel Xeon).", "r²SCAN single point (11 atoms, 576 k-points): 20 s on 16 vCPUs (AMD EPYC).", "Together these used 15 vCPU-minutes."]}}